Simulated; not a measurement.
{"formula": "NaMgMoF6", "space_group": "P-31c", "property": "magnetocrystalline anisotropy and orbital moments", "method": {"name": "r²SCAN with spin–orbit coupling, in the projected form, by second variation", "program": "dft", "known_error": "On insulators with first-row d³ or high-spin d⁵ ions in our tests, it missed the measured anisotropy by up to 0.35 meV per magnetic atom. On eight of those in the DFT code, second variation missed by up to 0.13 meV, which was half of that crystal's measured value, and gave the wrong sign for one with a tiny anisotropy. r²SCAN has no unique form for spins that can tilt. On 60 random magnets with small cells, in the DFT code but with older PAW data and coarser k-meshes, the spin–orbit part in its multicollinear form, which we trust less, differed from the projected form's by a median of 21%, and had the other sign for 6. In the projected form, second variation came within 10% of self-consistent runs for 56 of the 58 of those that had both."}, "notes": ["These values belong to the calculated collinear order, which may well not be the real one, and another order would have others.", "The anisotropy field is 2K/M, the magnetic hardness is √(K/μ₀M²), and the bound on the energy product is for a coercivity as large as that field.", "With 4d and 5d ions we have set three insulators against measurements, whose sizes are uncertain by a factor of two or three. For SrRu₂O₆ and NaOsO₃ r²SCAN gave the measured easy axis, but a smaller size, by up to about five times, or fifteen with canting left out. For (NH₄)₂ReF₆, with rubidium standing in for its ammonium, it gave about twice the size that a powder's susceptibility suggests, and the other sign.", "The anisotropy is for 0 K, and includes the dipolar energy. We haven't tested the orbital moments against measurements.", "The remaining notes are on the crystal's structure and ground state.", "The gap in r²SCAN+U may be too narrow, but a U on Mo or W can also open a gap in a crystal that is really a metal.", "r²SCAN+U can choose the wrong magnetic order, or give one to a crystal that really has none."], "caution": "The crystal's structure or ground state is in some doubt; see the notes after the results.", "values": {"anisotropy_constant_MJ_per_m3": 1.39, "anisotropy_energy_meV_per_magnetic_atom": 1.0, "easy_axis": "c", "direction_is_clear_of_the_known_error": true, "anisotropy_field_T": 12, "magnetic_hardness_parameter": 4.47, "bound_on_the_energy_product_kJ_per_m3": 17, "spin_magnetisation_T": 0.3, "orbital_moments_μB": {"spins along c": {"Mo": -0.075}, "spins along [1 −1 0]": {"Mo": -0.064}}}, "structure": {"cell": {"a": 5.398, "c": 9.376}, "sites": [["Na", "2b", 0, 0, 0], ["Mg", "2c", "1/3", "2/3", 0.25], ["Mo", "2d", "2/3", "1/3", 0.25], ["F", "12i", 0.0108, 0.3598, 0.139]], "relaxed_in": "r²SCAN+U (U = 2.7 eV on Mo)", "starting_structure": "a calculated one from the Alexandria database"}, "ground_state": {"method": "r²SCAN+U", "program": "dft", "energy_above_hull_meV_per_atom": 21, "magnetic_order": "ferromagnetic", "kind_of_order_is_decided_in_this_method": false}, "notes_on_the_results": {"notes": ["Spin–orbit coupling is added to the collinear state by second variation. In r²SCAN the spin moments within atomic spheres are Mo 1.74, F 0.04 μB. This calculation leaves out the U, so its moments and gap differ from the ground state's. Without spin–orbit coupling, and on a rough k-mesh, the gap is about 3.1 eV.", "The easy axis is c. Spins at right angles to it, along [1 −1 0], cost 1.02 meV per magnetic atom more, so K = 1.39 MJ/m³.", "In meV per magnetic atom, the energy along [1 −1 0] less that along c is made of +1.03 from spin–orbit coupling in second variation and +0.00 from the dipolar fields between the atoms (without a sample's shape). Half the change in each element's spin–orbit energy is Na +0.00, Mg +0.00, Mo +1.02, F +0.01. That splits what two elements cause together equally between them, and would add up to the first part if second order were exact.", "Orbital moments are means over a site's atoms, projected on orthogonalised (Löwdin) atomic orbitals, in second variation, and positive where parallel to the atom's spin.", "The dipolar part is summed over the spin density of the run without spin–orbit coupling. It leaves out each atom's field on itself, taking an atom to be all the points that lie nearest to it. With touching spheres as the atoms, it would be +0.01 meV per magnetic atom, in place of +0.00.", "In its projected form, r²SCAN sees the spin density only along the direction that is being tested, so a tilt of the spins away from that direction has no exchange field.", "The finest k-mesh has 384 points, with a smearing of 0.05 eV. The directions are compared by their free energies at that smearing. The PAW data and the cutoff, of 627 eV, are the defaults of the DFT code.", "The remaining notes are on the crystal's structure and ground state.", "The magnetic order is undecided, since the lowest states are too close to rank with confidence."]}, "run_times": {"this_property": ["r²SCAN single point (18 atoms, 48 k-points, spin-polarised): 28 s on 4 vCPUs (Intel Xeon).", "NumPy and SciPy, dipolar sum over the spin density: 26 s on 4 vCPUs (Intel Xeon).", "r²SCAN single point with force-theorem magnetic anisotropy, continued from the converged state (18 atoms, 48 k-points, 384-point k-mesh for the non-self-consistent bands, spin-polarised): 3.0 min on 4 vCPUs (Intel Xeon).", "Together these used 16 vCPU-minutes."]}}